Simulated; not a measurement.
{"formula": "TlYbS2", "space_group": "R-3m", "property": "magnetic ordering temperature, exchange couplings and magnons", "method": {"name": "r²SCAN fit to collinear orders' energies, with a classical Monte Carlo", "program": "The DFT code and UppASD 6.0.2", "known_error": "Our tests had too few crystals with such spins to give its error."}, "notes": ["These values belong to the calculated collinear order, which may well not be the real one, and another order would have others.", "The couplings are from the energies of collinear orders, with the relaxed crystal held. 14 runs were made, in cells of up to 16 atoms. The k-meshes have 96 to 200 points.", "The Curie–Weiss temperature is much rougher than an ordering temperature, and can have the wrong sign where couplings compete.", "With the same couplings, quantum spins S would have mean-field and Curie–Weiss temperatures (S + 1)/S times as large as these classical ones.", "The remaining notes are on the crystal's structure and ground state.", "r²SCAN binds trivalent Yb too weakly, by about 0.6 eV for each Yb atom beyond its usual error, and divalent YbCl₂ by 0.4, in our tests against measurement. It also puts Yb's filled 4f levels too high, which narrows the gap of a compound of divalent Yb or closes it.", "Beside the open 4f shell of trivalent Ce, Eu or Yb, the gap in r²SCAN usually opens at the 4f levels, and was 4 to 8 times too narrow in our tests on five oxides.", "r²SCAN can choose the wrong magnetic order, or give one to a crystal that really has none."], "caution": "Some of these results are doubtful; see the notes after them.", "structure": {"cell": {"a": 4.004, "c": 21.864}, "sites": [["Tl", "3a", 0, 0, 0], ["Yb", "3b", 0, 0, 0.5], ["S", "6c", 0, 0, 0.2325]], "relaxed_in": "r²SCAN", "starting_structure": "a calculated one from the Materials Project"}, "values": {"neel_temperature_K": null}, "ground_state": {"method": "r²SCAN", "program": "dft", "energy_above_hull_meV_per_atom": 8, "magnetic_order": "antiferromagnetic"}, "notes_on_the_results": {"notes": ["The fit is too poor for any of the figures below to be given as a value. Such a misfit comes from couplings of more than two spins, from orbitals that are filled differently in different orders, or from longer couplings than could be fitted.", "They are fitted to E = −Σ J e·e over pairs of unit vectors, so a positive J favours parallel spins. There are 4 couplings, out to 8.0 Å, which take in those of longer bonds. Of the couplings, 3 are too small to tell from none, and taken as none. The fit misses the energies by 1.0 meV per spin, where those energies span 12 meV per spin. The spins are Yb 0.8 μB, by the orders' net moments. In this method it is a metal, whose couplings can reach much further than these cells show, so the fit is rougher than an insulator's. Spin–orbit coupling is left out, and the functional describes the f moments of Yb badly, so what follows may be far from the truth.", "The chief couplings in meV, each with the first atom's number of such neighbours and how their spins lie: Yb–Yb −2.72 (6 at 4.00 Å, 67% opposed).", "All of one atom's couplings add up to: Yb +5.44 meV. In such a sum each counts as positive where it favours this order. In the model, parallel spins lie 11 meV per spin above this order, with the structure held.", "Cooled in UppASD, the model ends in a spiral or canted state, 1.4 meV per spin below this order. That gain is 33.3% of the cooled state's energy. In that state the Yb–Yb pairs at 4.00 Å that are parallel in this order have a mean cosine of −0.50, and the Yb–Yb pairs at 4.00 Å that are opposed in this order have a mean cosine of −0.50. The gain is under twice what the fit misses its own energies by, so it doesn't show which state is really lower.", "In a classical Monte Carlo (UppASD) the cooled state orders at 9.7 K, against 32 K in mean field. That state isn't the collinear order that was calculated. In one direction its order has next to no stiffness, since its layers or chains are hardly coupled or since couplings cancel, and a lone layer or chain of such spins never quite orders. So the Monte Carlo's figure is only an estimate: the temperature at which the order spreads across the finite sample that was simulated, or across one of its layers. Whether and where the real crystal orders would depend on its anisotropy and on quantum fluctuations, which are left out. The Curie–Weiss temperature is −63 K."]}, "run_times": {"this_property": ["r²SCAN single point, 12 runs (spin-polarised): from 23 s (8 atoms, 200 k-points) to 1.9 min (16 atoms, 96 k-points) on 16 vCPUs, summing to 13 min.", "r²SCAN single point, 2 runs (8 atoms, 200 k-points, spin-polarised): 40 to 64 s each on 4 vCPUs (AMD EPYC).", "UppASD, classical Heisenberg Monte Carlo temperature scan with the model's ground state (2 spins and 6 couplings per cell, supercells of some thousands of spins): 41 s on 16 vCPUs (Intel Xeon).", "Together these used 3.8 vCPU-hours."]}}